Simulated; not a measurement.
{"formula": "Cs2TcCl6", "space_group": "Fm-3m", "property": "altermagnetism and spin splitting", "method": {"name": "r²SCAN+rVV10", "program": "dft", "known_error": "Its classing of a given order agreed with a second analysis for all 137 antiferromagnets in our tests, so it is as sure as the calculated order and structure."}, "notes": ["The remaining notes are on the crystal's structure and ground state.", "Without a U, the gap in r²SCAN+rVV10 of a compound with moments on an open d shell can be several times too narrow.", "r²SCAN+rVV10 can choose the wrong magnetic order, or give one to a crystal that really has none."], "values": {"is_altermagnet": false, "largest_spin_moment_within_a_sphere_μB": 2.07}, "structure": {"cell": {"a": 10.16}, "sites": [["Cs", "8c", 0.25, 0.25, 0.25], ["Tc", "4a", 0, 0, 0], ["Cl", "24e", 0.2331, 0, 0]], "relaxed_in": "r²SCAN+rVV10", "starting_structure": "a calculated one from the Materials Project"}, "ground_state": {"method": "r²SCAN+rVV10", "program": "dft", "energy_above_hull_meV_per_atom": 0, "magnetic_order": "antiferromagnetic"}, "notes_on_the_results": {"notes": ["In the calculated order, spins are opposed in 2/3 of the Tc–Tc pairs at 7.18 Å and in none at 10.16 Å. The real crystal's pattern can be another.", "It isn't an altermagnet, since a translation takes one spin's atoms to the other's, which makes the two spins' bands the same at every k-point. None of the orders that were searched is one."]}}